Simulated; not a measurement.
{"formula": "Sc3GeC", "space_group": "Pm-3m", "property": "plasma frequency and Fermi velocity", "method": {"name": "r²SCAN", "program": "The DFT code and BoltzTraP2 26.3.1", "known_error": "In our tests on 28 metals, its plasma frequencies missed the measured ones by 13% in the median and were mostly too high, most of all in the magnets Fe and FeSn, at 1.7 and 2.6 times the measured."}, "notes": ["BoltzTraP2 interpolated the bands from 110 irreducible k-points. The sums over the Fermi surface are at 300 K, without spin–orbit coupling. The plasma frequency is Drude's, unscreened. All electrons are taken to have one mean free path λ, which isn't calculated. Correlations that make electrons heavier are left out."], "values": {"plasma_frequency_eV": 3.11, "rms_fermi_velocity_1e5_m_per_s": 3.7, "resistivity_times_mean_free_path_1e-16_ohm_m2": 19.2}, "structure": {"cell": {"a": 4.433}, "sites": [["Sc", "3c", 0, 0.5, 0.5], ["Ge", "1a", 0, 0, 0], ["C", "1b", 0.5, 0.5, 0.5]], "relaxed_in": "r²SCAN", "starting_structure": "a calculated one, made by putting other elements into a structure from the Materials Project or the Crystallography Open Database and relaxing it with the learned potential PET-OMat"}, "ground_state": {"method": "r²SCAN", "program": "dft", "energy_above_hull_meV_per_atom": 0, "magnetic_order": "none"}, "notes_on_the_results": {"notes": ["On their own k-mesh, these sums have 0.47 states per eV and atom at the Fermi level."]}, "run_times": {"this_property": ["r²SCAN single point with band energies, 3 runs (5 atoms, 500 k-points): from 7 s (bands at 44 k-points) to 15 s (bands at 320 k-points) on 4 vCPUs (AMD EPYC), summing to 31 s.", "BoltzTraP2, band interpolation and Boltzmann transport, 2 runs (5 atoms, 3 bands): 2 s (44 irreducible k-points) and 2 s (110 irreducible k-points) on 4 vCPUs (Intel Xeon).", "Together these used 2.3 vCPU-minutes."]}}